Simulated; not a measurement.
{"formula": "Rb2BaPt2(CN)8", "space_group": "P4/mmm", "property": "phonon spectrum", "method": {"name": "harmonic phonons by finite displacements in r²SCAN", "program": "The DFT code for the forces and phonopy 4.13 for the interpolation, with our own scripts for the force constants and sums", "known_error": "In our tests of r²SCAN on insulators without moments, the highest optical frequency at Γ, without any longitudinal shift, was typically 1.3% from the measured one (91 crystals) and the entropy at 298 K 1.2% (62), with nine in ten within about 6 and 4%, but one soft polar mode was 30% too low."}, "notes": ["The force constants are from frozen waves at 6 distinct wavevectors, on a superlattice that is at least 13 Å across.", "The LO–TO splitting is from Born charges and ε∞ found by perturbation theory with r²SCAN.", "The sums over the modes are given whether or not the crystal survives to each temperature, and leave out anharmonicity and thermal expansion.", "An instability between the calculated wavevectors could be missed, as could a weak one to a uniform strain.", "The Debye temperature is that of a Debye spectrum with the same mean frequency, and can lie far from the usual one, which rests on the sound waves.", "The dispersion's lines are in the reciprocal axes of the conventional cell, and run from Γ up to the wave that doubles the primitive cell. A point with * is interpolated, which is least sure for the lowest branches, and can make a real mode imaginary. At ζ = 0 the longitudinal modes have their shift for that direction.", "The values leave out spin–orbit coupling.", "The remaining notes are on the crystal's structure and ground state.", "The gap in r²SCAN is typically 20 to 30% too narrow, by our tests.", "With spin–orbit coupling a gap in r²SCAN is usually too narrow, so it needn't be nearer the real one than the gap without."], "values": {"has_imaginary_modes": false, "highest_frequency_cm-1": 2230, "optical_frequencies_at_gamma_cm-1": [38, 41, 41, 50, 50, 55, 57, 58, 61, 69, 69, 77, 95, 95, 95, 95, 101, 134, 134, 139, 144, 144, 156, 164, 164, 172, 178, 203, 333, 333, 342, 343, 345, 345, 415, 415, 418, 418, 460, 469, 475, 481, 484, 486, 486, 494, 496, 512, 524, 524, 526, 526, 2177, 2177, 2183, 2183, 2192, 2197, 2220, 2230], "frequencies_at_zone_boundary_cm-1": {"X": [24, 32, 35, 36, 44, 47, 48, 55, 61, 70, 71, 73, 76, 79, 80, 89, 91, 96, 107, 109, 115, 119, 122, 134, 154, 161, 162, 170, 174, 183, 189, 331, 333, 344, 345, 347, 350, 413, 416, 418, 425, 461, 470, 478, 481, 482, 485, 485, 490, 497, 510, 523, 525, 525, 528, 2177, 2178, 2181, 2191, 2193, 2198, 2220, 2230], "R": [25, 36, 41, 46, 48, 49, 50, 59, 60, 67, 72, 72, 74, 76, 91, 93, 99, 103, 107, 114, 136, 142, 143, 146, 147, 156, 161, 161, 161, 164, 168, 336, 340, 341, 344, 345, 346, 414, 416, 418, 424, 464, 467, 478, 480, 483, 484, 488, 488, 503, 506, 524, 524, 526, 527, 2178, 2179, 2182, 2185, 2195, 2196, 2223, 2224], "Z": [28, 28, 28, 28, 43, 46, 49, 49, 51, 56, 57, 68, 71, 76, 76, 90, 90, 123, 123, 129, 136, 136, 140, 140, 145, 145, 155, 167, 167, 187, 194, 338, 338, 340, 340, 342, 343, 416, 416, 417, 417, 463, 466, 478, 478, 484, 485, 488, 492, 504, 508, 524, 524, 525, 525, 2180, 2180, 2180, 2180, 2194, 2195, 2223, 2224], "M": [35, 35, 35, 39, 40, 40, 54, 55, 59, 60, 67, 67, 85, 90, 90, 95, 95, 97, 112, 112, 117, 127, 127, 129, 132, 146, 146, 169, 169, 175, 196, 333, 333, 345, 345, 348, 351, 416, 416, 418, 418, 462, 471, 477, 481, 483, 483, 485, 488, 495, 510, 524, 524, 528, 528, 2178, 2178, 2185, 2185, 2193, 2204, 2220, 2230], "A": [38, 38, 39, 39, 47, 53, 53, 54, 56, 56, 57, 69, 81, 92, 92, 105, 106, 119, 121, 121, 127, 136, 136, 136, 141, 141, 147, 147, 160, 160, 181, 338, 338, 340, 340, 349, 350, 417, 417, 418, 418, 465, 468, 479, 482, 483, 483, 485, 487, 502, 506, 525, 525, 526, 526, 2180, 2180, 2181, 2181, 2196, 2200, 2222, 2223]}, "dispersion_cm-1": {"(ζ, 0, 0)": {"ζ = 0": [0, 0, 0, 38, 41, 41, 50, 53, 55, 57, 58, 61, 69, 70, 77, 95, 95, 95, 101, 106, 134, 134, 139, 144, 153, 156, 164, 172, 175, 178, 203, 333, 333, 341, 343, 345, 345, 415, 415, 418, 422, 460, 469, 475, 481, 484, 486, 486, 494, 496, 512, 524, 524, 526, 527, 2177, 2177, 2183, 2191, 2192, 2197, 2220, 2230], "ζ = 1/4*": [12, 23, 37, 39, 41, 47, 51, 55, 57, 58, 59, 67, 71, 72, 79, 86, 92, 101, 106, 109, 122, 131, 133, 135, 155, 157, 162, 172, 174, 181, 197, 332, 333, 343, 344, 345, 348, 414, 416, 418, 423, 461, 469, 476, 481, 483, 485, 485, 492, 496, 511, 523, 524, 525, 528, 2177, 2178, 2182, 2191, 2192, 2198, 2220, 2230], "ζ = 1/2": [24, 32, 35, 36, 44, 47, 48, 55, 61, 70, 71, 73, 76, 79, 80, 89, 91, 96, 107, 109, 115, 119, 122, 134, 154, 161, 162, 170, 174, 183, 189, 331, 333, 344, 345, 347, 350, 413, 416, 418, 425, 461, 470, 478, 481, 482, 485, 485, 490, 497, 510, 523, 525, 525, 528, 2177, 2178, 2181, 2191, 2193, 2198, 2220, 2230]}, "(ζ, ζ, 0)": {"ζ = 0": [0, 0, 0, 38, 41, 41, 50, 53, 55, 57, 58, 61, 69, 70, 77, 95, 95, 95, 101, 106, 134, 134, 139, 144, 153, 156, 164, 172, 175, 178, 203, 333, 333, 341, 343, 345, 345, 415, 415, 418, 422, 460, 469, 475, 481, 484, 486, 486, 494, 496, 512, 524, 524, 526, 527, 2177, 2177, 2183, 2191, 2192, 2197, 2220, 2230], "ζ = 1/4*": [20, 21, 37, 42, 46, 48, 48, 55, 60, 62, 64, 69, 70, 79, 86, 92, 93, 94, 96, 117, 118, 129, 132, 133, 150, 153, 161, 165, 175, 181, 194, 332, 333, 345, 345, 347, 347, 414, 416, 418, 422, 461, 470, 477, 483, 483, 484, 485, 491, 496, 511, 524, 524, 526, 528, 2177, 2177, 2184, 2187, 2193, 2201, 2220, 2230], "ζ = 1/2": [35, 35, 35, 39, 40, 40, 54, 55, 59, 60, 67, 67, 85, 90, 90, 95, 95, 97, 112, 112, 117, 127, 127, 129, 132, 146, 146, 169, 169, 175, 196, 333, 333, 345, 345, 348, 351, 416, 416, 418, 418, 462, 471, 477, 481, 483, 483, 485, 488, 495, 510, 524, 524, 528, 528, 2178, 2178, 2185, 2185, 2193, 2204, 2220, 2230]}, "(0, 0, ζ)": {"ζ = 0": [0, 0, 0, 38, 41, 41, 50, 50, 55, 58, 58, 61, 69, 69, 81, 95, 95, 95, 95, 101, 134, 134, 144, 144, 156, 164, 164, 172, 173, 178, 203, 333, 333, 341, 343, 345, 345, 415, 415, 418, 418, 460, 469, 475, 481, 484, 486, 486, 494, 496, 512, 524, 524, 526, 526, 2177, 2177, 2183, 2183, 2192, 2197, 2220, 2230], "ζ = 1/4*": [14, 14, 29, 39, 39, 41, 49, 49, 56, 56, 59, 61, 73, 73, 78, 92, 92, 107, 107, 113, 135, 135, 142, 142, 157, 157, 159, 166, 175, 178, 200, 335, 335, 342, 343, 343, 343, 416, 416, 417, 417, 461, 468, 476, 480, 484, 485, 487, 493, 499, 511, 524, 524, 525, 525, 2178, 2178, 2182, 2182, 2193, 2196, 2221, 2228], "ζ = 1/2": [28, 28, 28, 28, 43, 46, 49, 49, 51, 56, 57, 68, 71, 76, 76, 90, 90, 123, 123, 129, 136, 136, 140, 140, 145, 145, 155, 167, 167, 187, 194, 338, 338, 340, 340, 342, 343, 416, 416, 417, 417, 463, 466, 478, 478, 484, 485, 488, 492, 504, 508, 524, 524, 525, 525, 2180, 2180, 2180, 2180, 2194, 2195, 2223, 2224]}}, "density_of_states": {"bin_width_cm-1": 200, "percent_of_modes": [49, 10, 29, 0, 0, 0, 0, 0, 0, 0, 9, 4]}, "mean_frequency_cm-1": 496, "mean_frequency_by_element_cm-1": {"Rb": 60, "Ba": 88, "Pt": 121, "C": 733, "N": 513}, "debye_temperature_of_the_mean_frequency_K": 952, "widest_gap_cm-1": 1649, "branch_groups": [{"branches": 31, "range_cm-1": [0, 203], "kinetic_energy_percent": {"N": 44, "Rb": 19, "Pt": 16, "C": 11}}, {"branches": 6, "range_cm-1": [331, 351], "kinetic_energy_percent": {"C": 74, "N": 26}}, {"branches": 4, "range_cm-1": [413, 425], "kinetic_energy_percent": {"N": 46, "C": 38, "Pt": 15}}, {"branches": 10, "range_cm-1": [460, 512], "kinetic_energy_percent": {"C": 69, "N": 30}}, {"branches": 4, "range_cm-1": [523, 528], "kinetic_energy_percent": {"C": 84}}, {"branches": 6, "range_cm-1": [2177, 2204], "kinetic_energy_percent": {"C": 56, "N": 44}}, {"branches": 2, "range_cm-1": [2220, 2230], "kinetic_energy_percent": {"C": 58, "N": 42}}], "zero_point_energy_meV_per_atom": 92.3, "vibrational_free_energy_meV_per_atom": {"50 K": 91, "100 K": 87, "200 K": 70, "298 K": 46, "600 K": -64, "1000 K": -261}, "vibrational_entropy_J_per_K_mol_atoms": {"50 K": 4.9, "100 K": 11.1, "200 K": 20.5, "298 K": 27.4, "600 K": 41.4, "1000 K": 52.7}, "isochoric_heat_capacity_J_per_K_mol_atoms": {"50 K": 6.9, "100 K": 11.0, "200 K": 16.0, "298 K": 18.6, "600 K": 21.3, "1000 K": 22.9}, "isochoric_specific_heat_at_298_K_J_per_g_K": 0.43, "mean_on_site_force_constant_N_per_m": {"Rb": 20, "Ba": 76, "Pt": 433, "C": 746, "N": 626}, "rms_displacement_along_one_axis_at_298_K_Å": {"Rb": 0.187, "Ba": 0.127, "Pt": 0.136, "C": 0.153, "N": 0.191}, "rms_displacement_along_one_axis_at_0_K_Å": {"Rb": 0.061, "Ba": 0.042, "Pt": 0.04, "C": 0.068, "N": 0.085}, "rms_displacement_by_axis_at_298_K_Å": {"Rb": {"c": 0.188, "perpendicular to c": 0.187}, "Ba": {"c": 0.149, "perpendicular to c": 0.115}, "Pt": {"c": 0.148, "perpendicular to c": 0.13}, "C": {"c": 0.166, "perpendicular to c": 0.146}, "N": {"c": 0.208, "perpendicular to c": 0.183}}}, "structure": {"cell": {"a": 7.819, "c": 6.968}, "sites": [["Rb", "2e", 0, 0.5, 0.5], ["Ba", "1a", 0, 0, 0], ["Pt", "2h", 0.5, 0.5, 0.2443], ["C", "8r", 0.3211, 0.3211, 0.2414], ["N", "8r", 0.216, 0.216, 0.2383]], "relaxed_in": "r²SCAN", "starting_structure": "a measured one from the Crystallography Open Database"}, "ground_state": {"method": "r²SCAN", "program": "dft", "energy_above_hull_meV_per_atom": 39, "magnetic_order": "none"}, "notes_on_the_results": {"notes": ["The optical frequencies at Γ are without the shift of the longitudinal modes, which takes none above the highest.", "The zone's boundary is listed only where a wave doubles the cell. The softest mode there has 35% of its kinetic energy on Ba, 29% on N and 26% on Rb, and moves the atoms mostly along c."]}, "run_times": {"this_property": ["r²SCAN single point (21 atoms, 64 k-points): 23 s on 4 vCPUs (AMD EPYC).", "r²SCAN single point, 50 runs: from 10 s (21 atoms, 64 k-points) to 35 s (42 atoms, 32 k-points) on 16 vCPUs, summing to 19 min.", "r²SCAN DFPT permittivity and Born charges with their ground state (21 atoms, 36 k-points, 6×6×6 k-mesh for the density and further k-points of its own for the field's response): 50 s on 16 vCPUs (AMD EPYC).", "phonopy, phonon spectrum and thermal properties from given force constants (21 atoms): 2 s on 4 vCPUs (AMD EPYC).", "phonopy, phonon density of states from given force constants (21 atoms): 2 s on 4 vCPUs (AMD EPYC).", "phonopy, phonon dispersion from given force constants (21 atoms): 1 s on 4 vCPUs (AMD EPYC).", "Together these used 5.3 vCPU-hours."]}}